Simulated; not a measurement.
{"fragment": "AlH3F", "formula": "AlH3F", "face": "RhAl(110)", "about": "Part of a network of reactions for the thermal atomic layer deposition of RhAl on itself. The slab was cut from the crystal at rev-vdW-DF2's lattice (a = 2.990 Å), and is 6.4 Å thick, with its lowest 50% of atoms held and Al and Rh outermost. In rev-vdW-DF2 it had the lowest surface energy of 8 endings of 5 low-index faces that aren't polar, each in its smallest cell, at chemical potentials midway between those of the film's equilibria with its two neighbouring solids. In rev-vdW-DF2's tests of this slab with Cl, CO and an adatom, a finer k-mesh than the energies' moved an energy of adsorption by up to 0.04 eV (2.3%), a wider cell (where the site was the same) by 0.009 eV (0.5%), and more held layers by 0.06 eV (3.7%), where the percentages are of those energies' mean size.", "method": "Plane-wave PAW DFT. rev-vdW-DF2 made the structures and vibrations, from starts that learned potentials proposed, and r²SCAN+rVV10, optB88-vdW and RPBE are single points on those structures. optB88-vdW is close kin to rev-vdW-DF2, so their agreement shows little, and RPBE has no dispersion, so it binds large fragments too weakly. A star marks what is adsorbed. Each fragment is alone in its cell on a clean face, where a film that grows is crowded and rough. Energies are electronic, with no zero-point energy unless they say so. The slab is Al32Rh32, with its lowest 32 atoms held, in a cell of 1.01 nm² by 22.5 Å, with a dipole correction. Its k-mesh is 2×2 shifted for structures and 3×3 for energies, which are extrapolated from a Gaussian smearing of 0.2 eV. Each energy had a search for lower electronic states. rev-vdW-DF2's also tested for a magnet, and the other methods have spin only where it found one. Free molecules and solids were relaxed in rev-vdW-DF2 too, in cells and meshes of their own, and each method has one cutoff for them and the slab. Atoms count as bonded within 1.22 times the sum of their covalent radii plus 0.1 Å, and hollows of different stacking aren't told apart. Wavenumbers are with the slab held still, so by the reduced mass the stretch of a bond to one of its atoms is too low, by up to about half where that atom is much the lighter.", "search": "The learned potential PET-MAD relaxed 40 starts, which were made by docking it at random sites. It then tried 16 changes to the lowest. Another learned potential relaxed 96 more starts. DFT relaxed 2 of the proposed structures.", "known_errors": ["Against 9 binding energies of H, O and small molecules on Ru, Rh and Ir, derived from measurements, the mean absolute error was 0.33 eV (29% of the mean size) in rev-vdW-DF2, 0.49 (43%) in r²SCAN+rVV10, 0.33 (29%) in optB88-vdW and 0.29 (25%) in RPBE. In rev-vdW-DF2, all of them were too strong. RPBE's error is mostly that of NH₃ and two alkanes, which it binds too weakly or not at all. In rev-vdW-DF2, 7 differences between them of over 0.2 eV (0.61 on average) were 25% off, and 100% had the right sign. So rev-vdW-DF2 missed our pass mark (0.2 eV and 25%, with differences under 50% off and 85% right in sign). Trends between faces are barely tested. No measured case had a halogen, a precursor or a large ligand, or was on Mo or a compound.", "In all 26 whole reactions that were checked against tabulated enthalpies (of metal halides, carbonyls and RuO₄), all four methods put the way from the gaseous precursor to the film too far uphill, by a mean 1.6 to 1.9 eV a molecule (47% to 57% of the mean size). Their spread doesn't show this error, and how it's shared among the steps is unknown.", "A random 75 early fragments were searched again, about three times as hard and from another seed. In rev-vdW-DF2 that found a state over 0.1 eV lower (3% of a mean formation energy) in 6 of them, by at most 0.8 eV. The larger ones among them had had about 50 to 65 starts on PET-MAD, where later ones have 112."], "first_starts_that_became_something_else_on_PET-MAD": {"AlH2F* + H*": 11, "AlHF* + H2*": 2, "AlHF* + 2 H*": 2, "AlH2* + F* + H*": 1, "others": 1}, "formation_energy_eV": {"reaction": "Al(solid) + HF(g) + H2(g) → AlH3F*", "rev-vdW-DF2": -3.69, "r²SCAN+rVV10": -4.12, "optB88-vdW": -3.8, "RPBE": -2.96, "range": "1.16 eV, 32% of their mean size (0.43 eV without RPBE)", "signs": "agree"}, "in_rev-vdW-DF2": {"bonded": "Al to 2 Al and 2 Rh; F to 1 Al; H to 1 Rh (×2)", "bonds_to_the_slab_Å": {"Al1–Rh(s)": [2.55, 2.55], "Al1–Al(s)": [2.78, 3.11], "F2–Al(s)": [1.91], "H3–Rh(s)": [1.65], "H5–Rh(s)": [1.65]}, "own_bonds_Å": {"Al1–F2": 1.82, "Al1–H3": 1.96, "Al1–H4": 1.58, "Al1–H5": 1.96}, "bader_charge_e": -0.09, "bader_charges_e": {"Al1": 2.2, "F2": -0.95, "H3": -0.32, "H4": -0.7, "H5": -0.32}, "work_function_eV": {"clean": 5.05, "with_it": 5.18}, "d_band_centre_of_the_bonded_atoms_when_clean_eV": -1.61, "largest_move_of_a_slab_atom_Å": 0.2, "poses_and_their_eV_above_it_on_the_structures_mesh": [["Al to 2 Al and 2 Rh; F to 1 Al; H to 1 Rh (×2)", 0.0], ["Al to 2 Al and 2 Rh; H to 1 Al; H to 1 Rh (×2)", 0.2]], "structure_Å": "Al1 0.00 0.00 2.00; F2 1.49 -1.05 2.05; H3 1.03 1.61 1.55; H4 -0.52 0.37 3.44; H5 -1.17 -1.51 1.55; Al(s) -1.90 1.35 -0.05; Al(s) 1.71 -1.21 0.16; Rh(s) -1.02 -1.13 -0.05; Rh(s) 0.72 1.34 -0.05"}, "run_times": ["a search for a fragment's poses with the learned potential PET-MAD (69 atoms): 166 s on 16 vCPUs (AMD EPYC).", "relaxations with a learned potential, and not DFT (69 atoms): 16 s on one shared H100.", "rev-vdW-DF2 relaxation of a slab, 3 runs (64 to 69 atoms): 21 to 189 s each on 16 vCPUs (AMD EPYC, Intel Xeon).", "rev-vdW-DF2 single point on a slab, with a search for lower electronic states, 3 runs (64 to 69 atoms): 12 to 232 s each on 16 vCPUs (AMD EPYC, Intel Xeon).", "r²SCAN+rVV10 single point on a slab, with a search for lower electronic states, 2 runs (64 to 69 atoms): 55 to 78 s each on 16 vCPUs (AMD EPYC).", "optB88-vdW single point on a slab, with a search for lower electronic states, 2 runs (64 to 69 atoms): 19 to 73 s each on 16 vCPUs (AMD EPYC, Intel Xeon).", "RPBE single point on a slab, with a search for lower electronic states, 2 runs (64 to 69 atoms): 16 to 24 s each on 16 vCPUs (AMD EPYC).", "rev-vdW-DF2 force constants of an adsorbate by finite differences in the DFT code (69 atoms): 350 s on 16 vCPUs (Intel Xeon)."]}